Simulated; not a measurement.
{"formula": "Ca3BiAs", "space_group": "Pmmn", "property": "Seebeck coefficient against doping and temperature", "of": {"carriers": "holes"}, "method": {"name": "Boltzmann equation at a constant relaxation time, on HSE06's bands with spin–orbit coupling, as our own script fitted them to its levels and r²SCAN's", "program": "The DFT code and BoltzTraP2 26.3.1", "known_error": "In our tests on 16 doped crystals with gaps under 1 eV in r²SCAN, it missed 66 measured coefficients by 20 μV/K in the median, and nine in ten by under 70. Our checks add no k-points between the lines that a note describes, so a value can occasionally be off by several times what they show, above all where many bands cross near an edge, as in a supercell."}, "notes": ["Each mass is that of one parabolic band with as many holes and the same conductivity or Seebeck coefficient. Those are of the holes alone, and count the undoped crystal's own among them.", "While one sign of carrier conducts, the coefficient depends on how the relaxation time changes with energy, and not on its length. The second set of values has scattering in proportion to the density of states, which in doped crystals missed measurements by more, nearly always falling short, and sometimes had the wrong sign.", "The highest power factor is sought among the dopings of 10¹⁷ to 10²¹ per cm³ that give the coefficient the carriers' own sign, and leave the Fermi level within 0.5 eV of the gap.", "Doping only moves the Fermi level in the static crystal's bands, which is crude at 10²¹ per cm³. Phonon drag and polarons are left out, and whether the crystal can be so doped or so heated isn't calculated.", "The remaining notes are on the crystal's structure and ground state.", "Without spin–orbit coupling, the gap in r²SCAN+rVV10 of a compound of Pb, Bi or Po can be far wider than the real one, as it is in PbTe and Bi₂Te₃.", "With spin–orbit coupling a gap in r²SCAN+rVV10 is usually too narrow, so it needn't be nearer the real one than the gap without."], "caution": "Some of these results are doubtful; see the notes after them.", "values": {"net_doping_per_cm3": [1e+18, 1e+19, 1e+20, 1e+21], "seebeck_coefficient_microvolt_per_K": {"300 K": [481, 288, 122, 26], "600 K": [575, 379, 190, 63], "900 K": [307, 431, 244, 98]}, "seebeck_coefficient_with_scattering_by_density_of_states_microvolt_per_K": {"300 K": [404, 214, 81, -40], "600 K": [514, 319, 138, -18], "900 K": [302, 368, 181, 14]}, "seebeck_coefficient_by_axis_microvolt_per_K": {"a": {"300 K": [491, 298, 126, 46], "600 K": [584, 387, 198, 89], "900 K": [380, 449, 263, 126]}, "b": {"300 K": [474, 281, 117, 7], "600 K": [568, 371, 182, 33], "900 K": [534, 419, 226, 61]}, "c": {"300 K": [480, 291, 161, 2], "600 K": [599, 411, 224, 92], "900 K": [-628, 358, 284, 144]}}, "conductivity_over_relaxation_time_1e18_per_ohm_m_s": {"300 K": [0.045, 0.43, 3.5, 16], "600 K": [0.032, 0.32, 2.9, 15], "900 K": [0.038, 0.25, 2.3, 14]}, "conductivity_over_relaxation_time_by_axis_1e18_per_ohm_m_s": {"a": {"300 K": [0.053, 0.52, 4.5, 23], "600 K": [0.041, 0.41, 3.7, 23], "900 K": [0.048, 0.33, 3.1, 23]}, "b": {"300 K": [0.079, 0.76, 5.9, 23], "600 K": [0.054, 0.53, 4.7, 21], "900 K": [0.049, 0.39, 3.6, 19]}, "c": {"300 K": [0.0024, 0.023, 0.19, 1.2], "600 K": [0.0021, 0.02, 0.2, 1.4], "900 K": [0.016, 0.02, 0.18, 1.5]}}, "undoped_seebeck_coefficient_microvolt_per_K": {"600 K": -201, "900 K": -201}, "undoped_seebeck_coefficient_with_scattering_by_density_of_states_microvolt_per_K": {"600 K": -244, "900 K": -124}, "undoped_seebeck_coefficient_by_axis_microvolt_per_K": {"a": {"600 K": -131, "900 K": -101}, "b": {"600 K": 514, "900 K": 353}, "c": {"600 K": -978, "900 K": -723}}, "undoped_conductivity_over_relaxation_time_1e18_per_ohm_m_s": {"600 K": 0.00088, "900 K": 0.032}, "undoped_conductivity_over_relaxation_time_by_axis_1e18_per_ohm_m_s": {"a": {"600 K": 0.001, "900 K": 0.037}, "b": {"600 K": 0.00078, "900 K": 0.025}, "c": {"600 K": 0.00081, "900 K": 0.034}}, "undoped_carriers_of_each_sign_per_cm3": {"600 K": 1.1e+16, "900 K": 4.9e+17}, "fermi_level_below_the_valence_band_top_eV": {"300 K": [-0.08, -0.02, 0.06, 0.27], "600 K": [-0.23, -0.11, 0.03, 0.25], "900 K": [-0.39, -0.22, -0.03, 0.22]}, "conductivity_mass_in_electron_masses": {"300 K": [0.63, 0.65, 0.8, 1.8], "600 K": [0.87, 0.88, 0.97, 1.8], "900 K": [1.1, 1.2, 1.2, 2.0]}, "seebeck_mass_in_electron_masses": {"300 K": [0.91, 0.92, 0.99, 0.86], "600 K": [0.95, 0.95, 0.95, 1.1], "900 K": [1.0, 1.0, 1.0, 1.2]}, "highest_power_factor_over_relaxation_time_1e10_W_per_m_K2_s": {"300 K": 5.4, "600 K": 11, "900 K": 16}, "doping_at_that_power_factor_per_cm3": {"300 K": 6e+19, "600 K": 1e+20, "900 K": 3e+20}, "seebeck_coefficient_at_that_power_factor_microvolt_per_K": {"300 K": 151, "600 K": 170, "900 K": 167}, "gap_of_these_bands_eV": 0.9}, "structure": {"origin_choice": 2, "cell": {"a": 4.583, "b": 7.231, "c": 9.14}, "sites": [["Ca", "2a", 0.25, 0.25, 0.0728], ["Ca", "4e", 0.25, 0.0098, 0.6611], ["Bi", "2b", 0.25, 0.75, 0.1514], ["As", "2a", 0.25, 0.25, 0.3951]], "relaxed_in": "r²SCAN+rVV10", "starting_structure": "a calculated one from the Alexandria database"}, "ground_state": {"method": "r²SCAN+rVV10", "program": "dft", "energy_above_hull_meV_per_atom": 0, "magnetic_order": "none"}, "notes_on_the_results": {"notes": ["The bands are r²SCAN's, corrected by a fit to HSE06's own levels at 38 k-points. Near the edges the fit misses a point that is left out of it by about 5 meV, on average.", "The bands have a gap of 0.90 eV, against a gap of 0.75 eV in r²SCAN with spin–orbit coupling. HSE06 was made self-consistent on a thin k-mesh, which can widen a narrow gap by about 0.05 eV.", "Within 0.3 eV of their top, the valence bands have maxima at Γ (one valley).", "The sums count the calculated bands' states within 1.2 eV of the band edges, with BoltzTraP2's limit on the Fermi function's argument (fd._FD_XMAX) set to 60. For the second set, our script finds the mean squared velocity at each energy in bins of 0.005 meV, on up to eight randomly shifted k-meshes.", "BoltzTraP2 interpolated the bands from 1,008 k-points that symmetry leaves distinct, and misses further points near the edges by about 1 meV. The crystal's lattice planes lie up to 9.1 Å apart, so each k-point near a band edge was put on a line of 16 across the zone, at right angles to those planes. As a check, the sums were repeated with lines of half as many, and with a Fourier series that is smoother from one line to the next, each time with other random shifts. That changes the given tables of Seebeck coefficients and conductivities by 1% or less, with a coefficient's size taken as at least 86 μV/K and at most 500.", "The undoped crystal's own electrons and holes change the coefficient by 10 μV/K or more up to 10¹⁸ per cm³ at 900 K, and the second set's often at heavier doping and lower temperature too. Those values hang on the gap, and on giving electrons and holes the same relaxation time.", "The undoped values hang on the gap, and the coefficient above all on the assumption that electrons and holes have the same relaxation time. At 600 K they hold only for a perfect crystal, since a real one's defects can outnumber so few carriers. At 300 K so few carriers cross the gap that they aren't given.", "The values without an axis are for grains of all orientations side by side. It can conduct under 5% as well along c as it does at best, so the coefficient there is of little use, and a few carriers of the other sign can set it."]}, "run_times": {"this_property": ["r²SCAN single point, 2 runs (10 atoms): 8 s (36 k-points) and 17 s (120 k-points) on 4 vCPUs (AMD EPYC).", "r²SCAN single point with band energies (10 atoms, 90 k-points, bands at 104 k-points): 16 s on 16 vCPUs (AMD EPYC).", "r²SCAN single point with band energies (10 atoms, 90 k-points, bands at 4 k-points): 14 s on 4 vCPUs (AMD EPYC).", "r²SCAN+SOC single point with band energies, 5 runs (10 atoms, 60 k-points): from 12 s (bands at 8 k-points) to 34 s (bands at 73 k-points) on 16 vCPUs (AMD EPYC), summing to 1.9 min.", "Gaussian-process model of a hybrid's correction to the bands, 3 runs: 1 to 2 s each on 4 vCPUs (AMD EPYC), summing to 5 s.", "HSE06+SOC single point with band energies, 2 runs (10 atoms, 18 k-points, light settings): 87 s (bands at 12 k-points) and 2.1 min (bands at 18 k-points) on 16 vCPUs (AMD EPYC).", "r²SCAN+SOC single point with band energies, 7 runs (10 atoms, 60 k-points): from 65 s to 4.7 min (both of those: bands at 117 k-points) on 16 vCPUs (Intel Xeon), summing to 19 min.", "BoltzTraP2, band interpolation and Boltzmann transport, 3 runs (10 atoms, 8 bands): from 7 s (530 irreducible k-points) to 16 s (1,008 irreducible k-points) on 4 vCPUs, summing to 31 s.", "BoltzTraP2, band interpolation and search for valleys (10 atoms, 8 bands, 198 irreducible k-points): 3 s on 4 vCPUs (Intel Xeon).", "Together these used 6.7 vCPU-hours."]}}